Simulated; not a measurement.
{"formula": "K2NaLiS2", "space_group": "Ibam", "property": "refractive index and optical absorption", "method": {"name": "r²SCAN by independent particles, moved to HSE06's gap, without excitons, local fields, phonons or spin–orbit coupling", "program": "dft", "known_error": "In our tests on 54 crystals with direct gaps over 1.2 eV, it missed the refractive index measured below the gap by 3% on average, while Abbe numbers were about a quarter too high, and absorption near the edge was often only half the measured."}, "notes": ["The onsets share the error of HSE06's gap. In our tests on 150 semiconductors to which it gave 1 to 4 eV, HSE06 missed the measured gap by 0.3 eV on average, and was up to about 1 eV too narrow in ionic ones.", "The remaining notes are on the crystal's structure and ground state.", "The gap in r²SCAN is typically 20 to 30% too narrow, by our tests."], "values": {"refractive_index_at_long_wavelengths": 1.86, "electronic_permittivity": 3.45, "refractive_index_at_589_nm": 1.92, "refractive_index_at_589_nm_by_polarisation": {"along a": 1.91, "along b": 1.93, "along c": 1.91}, "birefringence_at_long_wavelengths": 0.02, "birefringence_at_589_nm": 0.024, "abbe_number": 19, "onset_of_direct_absorption_at_1_per_μm_eV": 3.87, "onset_above_band_gap_eV": 0.06, "onset_of_direct_absorption_at_10_per_μm_eV": 4.66, "direct_absorption_at_589_nm_per_μm": 0, "efficiency_of_an_ideal_solar_cell_0.5_μm_thick_by_direct_absorption_percent": 0.1}, "structure": {"cell": {"a": 6.369, "b": 14.194, "c": 6.288}, "sites": [["K", "8j", 0.2451, 0.3268, 0], ["Na", "4a", 0, 0, 0.25], ["Li", "4b", 0.5, 0, 0.25], ["S", "8j", 0.2284, 0.6008, 0]], "relaxed_in": "r²SCAN", "starting_structure": "a calculated one from the Alexandria database"}, "ground_state": {"method": "r²SCAN", "program": "dft", "energy_above_hull_meV_per_atom": 16, "magnetic_order": "none"}, "notes_on_the_results": {"notes": ["Every transition is moved up by 0.41 eV, which makes the least direct gap 3.84 eV, as in HSE06. The band gap in HSE06 is 3.81 eV, and without phonons nothing is absorbed between the two.", "The transition across r²SCAN's least direct gap, at Γ, is allowed: its Kane energy 2|p|²/m is 4.35 eV, as a mean over polarisations (6.7 along a, 0.00 along b and 6.3 along c). That is summed over the 2 transitions within about 0.03 eV of the lowest.", "Some polarisation reaches 1 per μm at 3.85 eV, and at 4.04 eV all of them do, a spread of 0.19 eV. By axis, it is first reached at 3.85 eV along a, 4.04 eV along b and 3.85 eV along c.", "Up to 11 eV, the mean ε₂, smoothed by 0.1 eV, has peaks of 6.4 at 5.9 eV and 6.2 at 7.2 eV."]}, "run_times": {"this_property": ["HSE06 single point with band energies (12 atoms, 3×3×3 k-mesh, bands at 5 k-points): 8 s on 16 vCPUs (AMD EPYC).", "r²SCAN single point with independent-particle optics (12 atoms, 64 k-points, 95 bands, k·p interpolation between the k-points): 68 s on 4 vCPUs (Intel Xeon).", "r²SCAN single point with independent-particle optics (12 atoms, 64 k-points, 1 k-point for the optics, 24 empty bands): 16 s on 4 vCPUs (Intel Xeon).", "Together these used 7.7 vCPU-minutes."]}}